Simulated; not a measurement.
{"formula": "AgGaTe2", "space_group": "I-42d", "property": "the optical frequencies, with the atoms that move in each", "method": {"name": "lattice dynamics at Γ, starting from the crystal as relaxed in r²SCAN+rVV10", "program": "our DFT code", "run_in": "r²SCAN+rVV10", "as_run": ["Our DFT code calculated the vibrations at Γ from displacements in r²SCAN+rVV10, for the relaxed crystal."], "in_general": "The harmonic frequencies at the zone centre of the primitive cell are calculated in the ground state's own method and magnetic order, for a metal or an insulator. They leave out the longitudinal shift, anharmonicity and the rest of the zone, so they can't show that a crystal is stable. Against 15 or more crystals' measurements, r²SCAN's and HSE06's highest frequency was typically 2 or 3% off, more if soft. Our DFT code gives the force constants, or VASP the forces on displaced atoms, from which our own scripts take them. The scripts impose the crystal's symmetry and the acoustic sum rule, and find the modes."}, "notes": ["Our DFT code calculated the vibrations at Γ from displacements in r²SCAN+rVV10, for the relaxed crystal."], "values": {"lowest_optical_vibration_at_Γ_in_cm⁻¹": 28, "highest_vibration_at_Γ_without_the_longitudinal_shift_in_cm⁻¹": 205}, "structure": {"cell": {"a": 6.327, "c": 12.05}, "sites": [["Ag", "4a", 0, 0, 0], ["Ga", "4b", 0, 0, 0.5], ["Te", "8d", 0.2684, 0.25, 0.125]], "relaxed_in": "r²SCAN+rVV10", "starting_structure": "a measured one from the Crystallography Open Database"}, "notes_on_the_results": {"notes": ["Optical vibrations at Γ in cm⁻¹, each with the element that has the largest share of its kinetic energy: 28 (×2, 53% Ag), 52 (41% Ag), 57 (65% Ag), 66 (×2, 50% Te), 116 (×2, 61% Ag), 125 (100% Te), 130 (100% Te), 131 (49% Te), 135 (62% Te), 139 (×2, 58% Te), 143 (100% Te), 198 (×2, 60% Ga), 198 (56% Ga), 204 (76% Ga), 205 (×2, 75% Ga). In a polar crystal these are the transverse frequencies.", "Each element's frequency in cm⁻¹, if one of its atoms moved in every primitive cell, all in step, with the other atoms held, as a root mean square over sites and directions: Ag 92, Ga 170 and Te 125. The root mean square of all the frequencies at Γ, with the three acoustic ones as zero, is 131 cm⁻¹."]}, "run_times": {"this_calculation": ["Our DFT code, r²SCAN+rVV10 finite-difference Γ-point phonons with their ground state, 2 runs (8 atoms): 3.2 min (147 k-points) and 6.9 min (800 k-points) on 16 vCPUs (AMD EPYC)."]}}